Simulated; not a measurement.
{"property": "hyperfine couplings of a paramagnetic defect, as ESR and ENDOR would see them", "host": "hexagonal La₂O₃", "formula": "La2O3", "defect": "N on a site of O next to Sr on a site of La", "symbol": "N_O–Sr_La", "charge": 3, "spin_S": "1/2", "lies_on": "site 2 of O's 2 kinds (4 La at a mean 2.39 Å in the crystal)", "method": "Every coupling is calculated by DFT, and not measured, in the plane-wave PAW program VASP 6.6.1 (a patched build), with the tensors as in Szász, Hornos, Marsman and Gali (Phys. Rev. B 88, 075202). Each is under its method's name: the screened hybrid HSE06; DD-PBE0, an unscreened hybrid with a share of 1/ε∞ = 0.225 of exact exchange (with ε∞ from r²SCAN in our DFT code); the meta-GGA r²SCAN; or the GGA PBEsol. With less exact exchange a trapped carrier tends to spread further. The cell has 120 sites, on r²SCAN's lattice from our DFT code, with the Γ point alone, a cutoff of 400 eV and the PAW files La_GW, N, O and Sr_sv_GW. The starting structure and the spin came from an earlier search over sites, shapes and spins, in r²SCAN and HSE06 in our DFT code. HSE06 relaxed it at that spin, aiming at forces under 0.05 eV/Å. Each method was then made self-consistent at that one structure and spin, from HSE06's orbitals. The contact term includes VASP's perturbative term for the core's polarisation at N and O, which VASP finds with a GGA's potential in every method. It leaves out the frozen core's polarisation at La and Sr. No quadrupole coupling is given for La, as the field gradient there depends too much on the PAW file or on spin–orbit coupling. The calculation is scalar-relativistic, with no spin–orbit coupling, and so has no g shift and no orbital term. It has no vibrations either. Nuclear spins, moments and abundances are from EasySpin's table, after Stone (IAEA INDC(NDS)-0658 and 0650).", "lab_check": "For nuclei other than transition-metal guests' own, the method passed its check against 73 measured couplings of 45 centres: HSE06's median error in a coupling's size was 7%, with 65 within 30%. DD-PBE0's was 7%, r²SCAN's 10% and PBEsol's 19%. HSE06's median error in 16 measured quadrupole couplings' sizes was 8%, and 58 of 71 centres had the point group of their source's model. Signs weren't checked, and many of the measured values were read from abstracts or from others' tables. Another 8 measured centres have no finished calculation.", "known_error": "In tests in HSE06 on a few centres, the largest coupling of the atom with the most spin changed by up to 7% in a cell twice as large (5 centres, in SiC, AlN, Si₃N₄ and HfO₂), by up to 3% with a higher cutoff and finer grids (9 centres), and by under 1% when relaxed further (10). In the first two of those tests, weaker couplings changed by up to 11% and 6%. All of those were at the Γ point. For five more centres in smaller cells of InGaZnO₄, In₂O₃ and ZnO, three of them at a mean-value point, the higher cutoff and finer grids changed none by over 4%. In narrower gaps the spin reaches further, and the errors are larger: for Se⁺ in Si, in PBEsol, 512 sites on a mesh changed the nearest Si's coupling by about 20%, and a weaker one by over a factor of two. Each PAW file was tested on a few small radicals or free ions, against all-electron X2C in PySCF in the same functional, with the coupling's operator by our own code. Each isotope below has VASP's error in a for the worst test with s-like spin, and for the worst with pure p or d spin, whose a comes from polarisation alone, where there was such a test. Those errors are percentages of the all-electron HSE06 value, and a positive one lies on the side away from zero. With p or d spin, much of r²SCAN's and PBEsol's difference from HSE06 in a is this error in the core's treatment, so b and the atoms' spins compare the functionals more fairly. The field gradients weren't tested in that way. Quadrupole couplings of B, Zn, Ga, Ge and In may be somewhat off. Searching 61 defects again, with three times the random moves, found a lower state at 7 of their 183 stable charges (4%).", "definitions": "Couplings are for H = S·A·I, with the state's whole spin S, and include the sign of the isotope's magnetic moment. The isotropic part a is the contact term. The axial part b is half of the dipolar principal value of largest size, so an axial tensor has a + 2b along its axis and a − b across it. At g = 2, 28.0 MHz splits a line by 1 mT. Vzz is the electric field gradient's principal value of largest size, and η is |Vxx − Vyy|/|Vzz|. In the methods other than HSE06, b and Vzz are from the principal values whose axes lie nearest to HSE06's. An atom's spin is the net spin, in electrons, of all the space that is nearer to it than to any other atom, so a vacancy's is shared among its neighbours. The parts by angular momentum are those within its PAW sphere, which misses much of a diffuse orbital and can take in some of a neighbour's. Places are in Å from the defect's middle. They and the axes are in the Cartesian frame of the primitive cell below. A small v is a vacancy.", "structure_in_HSE06": {"in_words": "One N lies 0.98 Å from a 4-fold site of O, with 2 O at 1.35 Å, 1 Sr at 2.66 Å and 3 La at 2.68 to 3.29 Å. One Sr lies 0.73 Å from a 7-fold site of La, with 7 O at 2.42 to 2.86 Å and 1 N at 2.66 Å. Those two atoms are 2.66 Å apart. Of the host's other atoms, these have drawn apart: O–La from 2.37 to 3.28 Å and O–La from 2.37 to 3.26 Å.", "atoms_as_element_x_y_z_spin": ["N 0.42 -0.24 -1.24 0.58", "Sr -0.42 0.24 1.24 0.00", "O 1.22 0.60 -0.55 0.19", "O 0.11 -1.36 -0.54 0.19", "O -2.16 1.24 -0.12 0.01", "O -0.14 2.58 2.04 0.00", "O -2.31 -1.16 2.06 0.00", "La -0.18 -2.29 -2.86 0.00", "La 1.89 1.30 -2.87 0.00", "O 1.91 -1.03 2.12 0.00", "O -0.27 0.12 4.09 0.00", "O 1.74 -1.00 -4.08 0.01", "La -2.30 1.28 3.68 0.00", "La -2.20 1.26 -2.52 0.00", "O 3.72 0.16 -1.91 0.00", "O 1.73 -3.30 -1.90 0.00", "La 1.80 1.25 3.61 0.00", "La -0.24 -2.21 3.62 0.00", "O -0.20 2.16 -3.95 0.00", "O -1.99 -0.95 -3.94 0.00", "La -2.15 3.51 0.53 0.00", "La 3.74 0.07 0.54 0.00", "La 1.82 -3.27 0.54 0.00", "La -4.13 0.10 0.53 0.00"]}, "spin_on_all_atoms_by_element": {"HSE06": {"La": 0.02, "N": 0.58, "O": 0.4, "Sr": 0.0}, "DD-PBE0": {"La": 0.02, "N": 0.58, "O": 0.4, "Sr": 0.0}, "r²SCAN": {"La": 0.02, "N": 0.56, "O": 0.41, "Sr": 0.0}, "PBEsol": {"La": 0.04, "N": 0.52, "O": 0.44, "Sr": 0.0}}, "isotopes": {"¹⁴N": {"I": "1", "γ/2π_MHz/T": 3.078, "Q_barn": 0.02044, "natural_abundance_percent": 99.632, "tests_on_radicals": {"with s-like spin": {"all_electron_a_in_HSE06_MHz": 127, "VASP's_error_percent": {"HSE06": 2, "r²SCAN": 13, "PBEsol": 5}}, "with pure p spin": {"all_electron_a_in_HSE06_MHz": 26.2, "VASP's_error_percent": {"HSE06": 6, "r²SCAN": 67, "PBEsol": 22}}, "VASP's_error_in_b_in_HSE06_percent": 3}}, "⁸⁷Sr": {"I": "9/2", "γ/2π_MHz/T": -1.851, "Q_barn": 0.305, "natural_abundance_percent": 7.0, "tests_on_radicals": {"with s-like spin": {"all_electron_a_in_HSE06_MHz": -405, "VASP's_error_percent": {"HSE06": -2, "r²SCAN": 24, "PBEsol": -1}}, "VASP's_error_in_b_in_HSE06_percent": 8}}, "¹⁷O": {"I": "5/2", "γ/2π_MHz/T": -5.774, "Q_barn": -0.0256, "natural_abundance_percent": 0.038, "tests_on_radicals": {"with s-like spin": {"all_electron_a_in_HSE06_MHz": -275, "VASP's_error_percent": {"HSE06": 3, "r²SCAN": 15, "PBEsol": 6}}, "with pure p spin": {"all_electron_a_in_HSE06_MHz": -58.8, "VASP's_error_percent": {"HSE06": 5, "r²SCAN": 69, "PBEsol": 19}}, "VASP's_error_in_b_in_HSE06_percent": 2}}, "¹³⁹La": {"I": "7/2", "γ/2π_MHz/T": 6.061, "Q_barn": 0.2, "natural_abundance_percent": 99.91, "tests_on_radicals": {"with pure d spin": "none", "with s-like spin": {"all_electron_a_in_HSE06_MHz": 2920, "VASP's_error_percent": {"HSE06": -8, "r²SCAN": -11, "PBEsol": -17}}, "VASP's_error_in_b_in_HSE06_percent": -2}}}, "about_the_shells": "No symmetry was imposed on the runs. The approximate point group has those of the crystal's operations that keep the nearby atoms within 0.07 Å (0.2 Å in a flexible network, if its bonds match), and the main spins and their couplings within 15%, in HSE06 or on a mesh if one was run. Spins and tensors are averaged over it, since the supercell and its k-point often have less symmetry than the defect. Where they split like nuclei by more than that, the group found is too low. A shell is the nuclei of one element that lie about as far from the defect's middle and whose principal values match within about 5% of the largest, by symmetry or by chance. Its values are their mean, and its place, neighbours and axis are those of one of them. Only the defect's own atoms, those with the most spin and the most strongly coupled are given, and none that lies nearly as close to the defect's image in the next cell. The values are for one frozen structure, whose spin can be gathered on fewer atoms than ESR finds. A real centre that hops or tunnels between like distortions shows their average, and one on another of the host's sites may differ.", "approximate_point_group": "C1", "shells": [{"nucleus": "¹⁴N", "count": 1, "role": "the defect's own and the one with the most spin in HSE06", "place_Å": "0.42 -0.24 -1.24", "neighbours": "2 O at 1.35 Å, 1 Sr at 2.66 Å and 3 La at 2.68 to 3.29 Å", "spin_on_each_atom": {"HSE06": 0.584, "DD-PBE0": 0.579, "r²SCAN": 0.565, "PBEsol": 0.52}, "spin_in_its_sphere_in_HSE06": {"s": 0.02, "p": 0.413}, "isotropic_a_MHz": {"HSE06": 36.3, "DD-PBE0": 34.4, "r²SCAN": 49.4, "PBEsol": 20.2}, "core's_part_of_a_in_HSE06_MHz": -34.8, "axial_b_MHz": {"HSE06": 35.4, "DD-PBE0": 35.1, "r²SCAN": 35.1, "PBEsol": 30.5}, "principal_values_in_HSE06_MHz": [107, 1.59, 0.24], "axis_of_b_in_HSE06": "0.82 -0.46 -0.35", "quadrupole_coupling_eQVzz/h_MHz": {"HSE06": 4.8, "DD-PBE0": 4.8, "r²SCAN": 4.84, "PBEsol": 4.68}, "η_in_HSE06": 0.35}, {"nucleus": "⁸⁷Sr", "count": 1, "role": "the defect's own", "place_Å": "-0.42 0.24 1.24", "from_the_nearest_atom_with_the_most_spin_Å": 2.66, "neighbours": "7 O at 2.42 to 2.86 Å and 1 N at 2.66 Å", "spin_on_each_atom": {"HSE06": 0.0, "DD-PBE0": 0.0, "r²SCAN": 0.0, "PBEsol": 0.003}, "spin_in_its_sphere_in_HSE06": {"s": 0.003, "d": -0.004, "f": 0.001}, "isotropic_a_MHz": {"HSE06": -3.09, "DD-PBE0": -3.37, "r²SCAN": -4.33, "PBEsol": -5.27}, "axial_b_MHz": {"HSE06": -0.46, "DD-PBE0": -0.46, "r²SCAN": -0.45, "PBEsol": -0.55}, "principal_values_in_HSE06_MHz": [-4.0, -2.92, -2.34], "axis_of_b_in_HSE06": "0.68 -0.40 -0.61", "quadrupole_coupling_eQVzz/h_MHz": {"HSE06": 25.4, "DD-PBE0": 25.5, "r²SCAN": 25.3, "PBEsol": 26.2}, "η_in_HSE06": 0.9}, {"nucleus": "¹⁷O", "count": 2, "place_Å": "1.22 0.60 -0.55", "from_the_nearest_atom_with_the_most_spin_Å": 1.35, "neighbours": "1 N at 1.35 Å, 1 Sr at 2.45 Å and 3 La at 2.52 to 3.26 Å", "spin_on_each_atom": {"HSE06": 0.187, "DD-PBE0": 0.188, "r²SCAN": 0.19, "PBEsol": 0.197}, "spin_in_its_sphere_in_HSE06": {"s": 0.003, "p": 0.146}, "isotropic_a_MHz": {"HSE06": -21.6, "DD-PBE0": -20.3, "r²SCAN": -30.8, "PBEsol": -9.74}, "core's_part_of_a_in_HSE06_MHz": 26.8, "axial_b_MHz": {"HSE06": -34.3, "DD-PBE0": -34.2, "r²SCAN": -34.2, "PBEsol": -33.2}, "principal_values_in_HSE06_MHz": [-90.2, 14.0, 11.2], "axis_of_b_in_HSE06": "0.83 -0.47 -0.31", "quadrupole_coupling_eQVzz/h_MHz": {"HSE06": -12.3, "DD-PBE0": -12.3, "r²SCAN": -12.1, "PBEsol": -11.3}, "η_in_HSE06": 0.34}, {"nucleus": "¹³⁹La", "count": 2, "place_Å": "1.82 -3.27 0.54", "from_the_nearest_atom_with_the_most_spin_Å": 3.78, "neighbours": "7 O at 2.34 to 2.78 Å", "spin_on_each_atom": {"HSE06": 0.004, "DD-PBE0": 0.004, "r²SCAN": 0.005, "PBEsol": 0.007}, "spin_in_its_sphere_in_HSE06": {"p": 0.001, "d": 0.001, "f": 0.001}, "isotropic_a_MHz": {"HSE06": 12.8, "DD-PBE0": 13.0, "r²SCAN": 15.8, "PBEsol": 15.9}, "axial_b_MHz": {"HSE06": 2.6, "DD-PBE0": 2.67, "r²SCAN": 2.85, "PBEsol": 3.2}, "principal_values_in_HSE06_MHz": [18.0, 10.3, 10.1], "axis_of_b_in_HSE06": "-0.51 0.70 -0.50"}, {"nucleus": "¹³⁹La", "count": 2, "place_Å": "1.89 1.30 -2.87", "from_the_nearest_atom_with_the_most_spin_Å": 2.68, "neighbours": "6 O at 2.36 to 2.60 Å and 1 N at 2.68 Å", "spin_on_each_atom": {"HSE06": 0.001, "DD-PBE0": 0.002, "r²SCAN": 0.002, "PBEsol": 0.005}, "spin_in_its_sphere_in_HSE06": {"f": 0.001}, "isotropic_a_MHz": {"HSE06": -11.3, "DD-PBE0": -11.2, "r²SCAN": -12.3, "PBEsol": -10.2}, "axial_b_MHz": {"HSE06": 1.23, "DD-PBE0": 1.24, "r²SCAN": 1.25, "PBEsol": 1.29}, "principal_values_in_HSE06_MHz": [-12.9, -12.2, -8.87], "axis_of_b_in_HSE06": "0.34 0.90 0.28"}, {"nucleus": "¹³⁹La", "count": 1, "place_Å": "-2.20 1.26 -2.52", "from_the_nearest_atom_with_the_most_spin_Å": 3.29, "neighbours": "6 O at 2.34 to 2.64 Å and 1 N at 3.29 Å", "spin_on_each_atom": {"HSE06": 0.004, "DD-PBE0": 0.004, "r²SCAN": 0.004, "PBEsol": 0.006}, "spin_in_its_sphere_in_HSE06": {"p": 0.001, "d": 0.001}, "isotropic_a_MHz": {"HSE06": 7.07, "DD-PBE0": 7.24, "r²SCAN": 8.75, "PBEsol": 10.7}, "axial_b_MHz": {"HSE06": 1.83, "DD-PBE0": 1.85, "r²SCAN": 1.99, "PBEsol": 2.09}, "principal_values_in_HSE06_MHz": [10.7, 5.28, 5.2], "axis_of_b_in_HSE06": "0.78 -0.45 0.43"}, {"nucleus": "¹⁷O", "count": 1, "place_Å": "1.74 -1.00 -4.08", "from_the_nearest_atom_with_the_most_spin_Å": 3.23, "neighbours": "6 La at 2.60 to 2.80 Å", "spin_on_each_atom": {"HSE06": 0.009, "DD-PBE0": 0.01, "r²SCAN": 0.011, "PBEsol": 0.013}, "spin_in_its_sphere_in_HSE06": {"p": 0.007}, "isotropic_a_MHz": {"HSE06": -1.6, "DD-PBE0": -1.55, "r²SCAN": -2.27, "PBEsol": -1.12}, "core's_part_of_a_in_HSE06_MHz": 1.18, "axial_b_MHz": {"HSE06": -1.56, "DD-PBE0": -1.58, "r²SCAN": -1.85, "PBEsol": -1.87}, "principal_values_in_HSE06_MHz": [-4.72, -0.07, -0.02], "axis_of_b_in_HSE06": "-0.18 0.09 0.98", "quadrupole_coupling_eQVzz/h_MHz": {"HSE06": 0.81, "DD-PBE0": 0.8, "r²SCAN": 0.66, "PBEsol": 0.67}, "η_in_HSE06": 0.91}, {"nucleus": "¹⁷O", "count": 1, "place_Å": "-2.16 1.24 -0.12", "from_the_nearest_atom_with_the_most_spin_Å": 3.18, "neighbours": "3 La at 2.36 to 2.40 Å and 1 Sr at 2.42 Å", "spin_on_each_atom": {"HSE06": 0.005, "DD-PBE0": 0.005, "r²SCAN": 0.006, "PBEsol": 0.007}, "spin_in_its_sphere_in_HSE06": {"p": 0.004}, "isotropic_a_MHz": {"HSE06": -1.25, "DD-PBE0": -1.23, "r²SCAN": -1.58, "PBEsol": -1.08}, "core's_part_of_a_in_HSE06_MHz": 0.6, "axial_b_MHz": {"HSE06": -1.05, "DD-PBE0": -1.05, "r²SCAN": -1.18, "PBEsol": -1.14}, "principal_values_in_HSE06_MHz": [-3.35, -0.25, -0.16], "axis_of_b_in_HSE06": "0.83 -0.49 -0.28", "quadrupole_coupling_eQVzz/h_MHz": {"HSE06": 0.67, "DD-PBE0": 0.68, "r²SCAN": 0.67, "PBEsol": 0.69}, "η_in_HSE06": 0.59}], "agreement_between_methods": {"about": "Each is against HSE06. The overlap is 1 − Σ|s − s′|/Σ(|s| + |s′|) over all atoms, and is 1 where their spins are the same. The counts and the mean are over the shells above that have a principal value of 5 MHz or more in HSE06, and the mean is of the changes' sizes, in the principal value whose axis lies nearest to that of HSE06's largest. DD-PBE0 has nearly HSE06's share of exact exchange in this host, so their agreement is little test.", "DD-PBE0": {"overlap_of_the_atoms'_spins": 1.0, "shells_with_the_same_sign_of_a": "5 of 5", "same_strongest_shell": true, "mean_change_in_the_largest_principal_value_percent": 2}, "r²SCAN": {"overlap_of_the_atoms'_spins": 0.98, "shells_with_the_same_sign_of_a": "5 of 5", "same_strongest_shell": true, "mean_change_in_the_largest_principal_value_percent": 14}, "PBEsol": {"overlap_of_the_atoms'_spins": 0.94, "shells_with_the_same_sign_of_a": "5 of 5", "same_strongest_shell": true, "mean_change_in_the_largest_principal_value_percent": 22}}, "host_crystal": {"space_group": "P-3m1", "primitive_cell_Å": ["3.9352 0.0000 0.0000", "-1.9676 3.4080 0.0000", "0.0000 0.0000 6.1270"], "supercell_matrix": [[2, 4, 0], [2, -2, 0], [-1, -2, -2]], "nearest_image_Å": 13.6}, "run_times": ["a rough start in PBEsol or PBEsol+U, an HSE06 relaxation, and the couplings in HSE06 and then in the three other methods, in VASP (120 atoms): 11,134 s on 16 vCPUs (AMD EPYC)."]}